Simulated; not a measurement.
{"molecule": "InMe3(OMe2)", "what": "The cross section and rate for the ionisation of (dimethyl ether)trimethylindium by electrons, with its polarisability, in the gas", "formula": "C5H15InO", "ligands": {"Me": "methyl", "OMe2": "dimethyl ether"}, "about": "Each species is calculated as one molecule in vacuum, in its lowest form found. Molecules are chosen to fill series, and some have never been made.", "series": ["The ions of MMe3(OMe2), in the gas", "The ions of In(OMe2)X3, in the gas", "The ions of InMe3L (L neutral), in the gas"], "method": {"structure": "The lowest form found of the neutral, a singlet, from starts that the learned potential OrbMol-v2 proposed. It was relaxed in ωB97X-D3(BJ), in PySCF.", "cross_section": "The binary-encounter-Bethe (BEB) model of Kim and Rudd (Phys. Rev. A 50, 3954), a formula with no fitted constant, on the binding and kinetic energies of Hartree–Fock orbitals from PySCF 2.15.1. Those are in def2-TZVP. The level with the largest share (100%) of the orbital that ωB97X-D3(BJ)'s ion lacks is moved to ωB97M-V's vertical ionisation energy, as is any that lies above that, and the others keep Hartree–Fock's energies, which are often too deep. The rates depend strongly on those levels, so they're rougher than the peak. It's the total over all the ions that a collision gives, but leaves out excitation followed by autoionisation. Orbitals of like energies are listed together. Atoms beyond Ne have that basis uncontracted, and SBKJC core potentials, after Huo and Kim (Chem. Phys. Lett. 319, 576). Ionisation from those cores is left out.", "on_G₀W₀'s_levels": "The same sum, on ωB97X-D3(BJ)'s orbitals in that basis, with their binding energies from PySCF's G₀W₀ (density-fitted, by analytic continuation), and with no level moved. Each estimates a band of the photoelectron spectrum, without spin–orbit coupling, though beyond about 20 eV a real band often breaks up into satellites. Levels that DFT puts deeper than 40 eV only keep DFT's energies, and are marked so. A level's make-up is Löwdin's, in the free atoms' orbitals.", "dipole_and_polarisability": "ωB97M-V without its VV10 term, in PySCF, with all electrons in x2c-TZVPPall and diffuse functions. The polarisability is the electronic part alone, from the dipole in small static fields."}, "checks_against_measurements": ["On 13 measured peak cross sections of main-group molecules (etchants, CO2 and halides of Si, Ga, Ge and Sn), BEB on Hartree–Fock's levels is off by a mean of 1.54 Å² (20.6%), and it misses the limits that were set beforehand (20% in values, 50% in their differences, and 85% of those with the right sign). Its mean signed error is -9.8%, and its largest is 3.71 Å². Its differences between related molecules are 38% off, and 10 of the 11 that are clearly not zero have the right sign. On those 13, BEB on G₀W₀'s levels is off by 22.7%, and misses the limits too. On 7 more (alcohols, oxides of nitrogen and C2H2), which are too few to judge, the two are off by 12.5% and 20.6%, or 16.1% and 19.5% with a rough value for SiMe4.", "The rates, and the cross sections away from the peak, aren't checked.", "On 240 measured photoelectron bands up to 20 eV, of 50 small closed-shell molecules with no metal (matched in order), G₀W₀ is off by a mean of 0.24 eV (1.6%) and at most 1.0 eV, which passes the limit of 3% that was set beforehand. On 58 measured first bands of closed shells, many with heavy atoms, G₀W₀ is off by a mean of 0.15 eV (1.3%) and at most 0.5 eV, which passes the limit of 3% that was set beforehand. Radicals' aren't checked.", "On 16 measured polarisabilities (of hydrides, halides, three metallocenes and OsO4), ωB97M-V is off by a mean of 0.31 Å³ (3.6%), which passes the limit of 6% that was set beforehand, as do its trends. It had no case like this one, so this counts as unchecked."], "vertical_ionisation_energy_eV": {"ωB97M-V": 8.55, "PBE0-D3(BJ)": 8.27, "r²SCAN-D4": 8.1, "B2GP-PLYP-D3(BJ)": 8.42, "CCSD(T)": 8.55}, "Hartree–Fock_orbitals_[binding_eV,kinetic_eV,electrons]": [[9.3, 31.9, 4, "moved to the ionisation energy"], [12.2, 39.5, 2], [13.1, 43.0, 2], [13.9, 25.9, 10], [14.1, 25.3, 2], [14.6, 39.8, 2], [15.2, 32.7, 2], [15.8, 27.9, 2], [18.3, 43.6, 2], [18.9, 37.3, 4], [23.9, 42.1, 6], [24.6, 41.4, 2], [26.6, 114.8, 10], [27.2, 42.8, 2], [38.6, 68.1, 2], [95.8, 89.6, 6], [143.1, 59.7, 2], [305.5, 436.0, 10], [560.7, 794.4, 2]], "BEB_cross_section_Å²": {"10 eV": 0.568, "12 eV": 1.34, "15 eV": 3.02, "20 eV": 7.35, "30 eV": 13.7, "50 eV": 19.3, "70 eV": 20.6, "100 eV": 20.2, "200 eV": 16.3, "500 eV": 9.75, "1000 eV": 5.97}, "its_peak": {"eV": 76, "Å²": 20.7}, "BEB_rate_coefficient_for_Maxwellian_electrons_m³_per_s": {"kT = 2 eV": {"value": 7.2e-16, "with_the_methods'_highest_and_lowest_ionisation_energies": [7.2e-16, 9.4e-16]}, "kT = 3 eV": {"value": 4.8e-15, "with_the_methods'_highest_and_lowest_ionisation_energies": [4.8e-15, 5.7e-15]}, "kT = 5 eV": {"value": 2.8e-14, "with_the_methods'_highest_and_lowest_ionisation_energies": [2.8e-14, 3.1e-14]}, "kT = 10 eV": {"value": 1.4e-13, "with_the_methods'_highest_and_lowest_ionisation_energies": [1.4e-13, 1.5e-13]}}, "on_G₀W₀'s_levels": {"G₀W₀_levels_[binding_eV,kinetic_eV,electrons,make-up]": [[8.7, 33.2, 4, "76% C 2p"], [11.1, 53.2, 2, "57% O 2p"], [12.1, 41.4, 2, "39% C 2p, 26% O 2p"], [13.1, 26.4, 12, "58% C 2p, 38% H 1s"], [13.5, 36.3, 2, "39% C 2p, 23% O 2p"], [14.4, 32.8, 2, "55% C 2p, 36% H 1s"], [15.0, 28.4, 2, "60% C 2p, 37% H 1s"], [17.1, 44.8, 2, "41% C 2p, 36% O 2p"], [17.2, 35.4, 4, "44% C 2p, 30% O 2p"], [20.8, 49.2, 4, "41% C 2s, 35% H 1s"], [21.2, 46.1, 2, "41% C 2s, 35% H 1s"], [22.0, 42.3, 2, "36% H 1s, 35% C 2s"], [22.9, 119.7, 4, "98% In 4d"], [23.1, 103.9, 6, "83% In 4d"], [24.3, 42.8, 2, "46% C 2s, 28% H 1s"], [32.9, 68.3, 2, "60% O 2s"], [83.7, 89.8, 6, "100% In 4p", "DFT's"], [126.8, 60.5, 2, "98% In 4s", "DFT's"], [279.6, 435.6, 10, "99% C 1s", "DFT's"], [524.3, 793.8, 2, "100% O 1s", "DFT's"]], "BEB_cross_section_Å²": {"10 eV": 0.45, "12 eV": 1.23, "15 eV": 3.54, "20 eV": 8.41, "30 eV": 15.6, "50 eV": 21.6, "70 eV": 22.8, "100 eV": 22.3, "200 eV": 17.9, "500 eV": 10.6, "1000 eV": 6.51}, "its_peak": {"eV": 74, "Å²": 22.9}, "BEB_rate_coefficient_for_Maxwellian_electrons_m³_per_s": {"kT = 2 eV": 7.1e-16, "kT = 3 eV": 5.1e-15, "kT = 5 eV": 3.1e-14, "kT = 10 eV": 1.6e-13}, "agreement": "Its first level, at 8.72 eV, is 1% above ωB97M-V's vertical ionisation energy without its spin–orbit shift. Its peak is 10% above that on Hartree–Fock's levels, and its rate at kT = 3 eV is 7% above theirs."}, "in_ωB97M-V": {"dipole_moment_D": 3.27, "mean_polarisability_Å³": 16.3}, "atoms_in_ωB97X-D3(BJ)_Å": "In 0.000 0.000 0.000; C -0.123 -0.495 2.100; H -0.667 -1.443 2.244; H 0.871 -0.611 2.562; H -0.675 0.283 2.653; C 1.841 -0.398 -1.068; H 2.728 -0.147 -0.463; H 1.898 0.164 -2.014; H 1.916 -1.469 -1.322; C -1.810 0.371 -1.120; H -2.389 1.190 -0.662; H -1.607 0.634 -2.171; H -2.457 -0.522 -1.123; C 1.626 2.543 1.213; O 0.521 2.324 0.345; C 0.610 3.065 -0.865; H 1.463 1.929 2.108; H 1.682 3.607 1.499; H 2.571 2.242 0.727; H 1.515 2.784 -1.431; H -0.282 2.825 -1.458; H 0.631 4.147 -0.650", "run_times": ["ωB97X-D3(BJ) relaxations of a neutral species, with its vibrations, and its single points in four functionals and with spin–orbit coupling, and its ions at that structure, its Hartree–Fock orbitals and its dipole in small fields, in PySCF (22 atoms): 1,027 s on 8 vCPUs (AMD EPYC).", "ωB97X-D3(BJ) single points of a neutral and its cation, with the neutral's Hartree–Fock orbitals and G0W0 levels, in PySCF (22 atoms): 148 s on 8 vCPUs (AMD EPYC)."]}